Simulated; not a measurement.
{"subject": "GaSb with B on 3.12% of the Ga sites (5.5×10²⁰ cm⁻³)", "series": ["Dopants on 3.12% of the Ga sites of GaSb (5.5×10²⁰ cm⁻³)", "B on Ga in GaSb"], "host": {"name": "GaSb", "space_group": "F-43m", "conventional_vectors_ang": {"a": [0.0, 0.0, -6.105], "b": [0.0, 6.105, 0.0], "c": [6.105, 0.0, 0.0]}, "about": "Its lattice was relaxed beforehand in our DFT code, with r²SCAN+rVV10.", "conduction_edge_at": "Γ", "valence_edge_at": "Γ"}, "cell": {"about": "One neutral dopant in a periodic cell with the undoped lattice, so the dopants form an ordered array, all of them substitutional, with no pairs, clusters or compensating defects. It doesn't show whether so much can be dissolved, or how much of it would be active in a real sample. In particular, one neutral dopant can't form a negative DX centre by taking another's electron.", "formula": "Ga31Sb32B", "nearest_dopants_apart_ang": 12.2, "vectors_ang": [[12.209, 0.0, 0.0], [0.0, 12.209, 0.0], [0.0, 0.0, 12.209]]}, "structure": {"method": "r²SCAN in VASP 6.6.1 (our patched build), on a k-mesh of 3×3×3, through Γ, with our own optimiser. PBEsol first relaxed 6 starts with no symmetry in a cell of 64 atoms: the dopant on its site, with its neighbours moved out or in, with a bond broken in either of two ways, and shaken. r²SCAN then relaxed the lowest few there, each with the symmetry that it nearly had, and the best once more with no symmetry and a bond stretched. A form with less symmetry is taken only if it's lower by about 0.03 eV. In r²SCAN, a dopant whose valence differs from the replaced atom's began with a moment, and unless one is given lost it, or was lower without it. A hybrid's own relaxation, which wasn't run, might trap a carrier that this leaves free.", "site": "Ga site, beside 4 Sb", "point_group": "-43m", "keeps_the_site's_symmetry": true, "dopant's_move_ang": 0.0, "bonds_ang": ["Sb 2.368", "Sb 2.368", "Sb 2.368", "Sb 2.368"], "the_replaced_atom's_bonds_ang": ["Sb 2.643", "Sb 2.643", "Sb 2.643", "Sb 2.643"], "atoms_near_the_dopant_ang": ["B 0.000 0.000 0.000", "Sb 1.367 -1.367 -1.367", "Sb 1.367 1.367 1.367", "Sb -1.367 -1.367 1.367", "Sb -1.367 1.367 -1.367"]}, "lattice_strain": {"method": "r²SCAN in VASP 6.6.1 (our patched build): the doped cell's stress, less the undoped cell's and corrected for the plane waves' cutoff and the forces left on its atoms, over the host's stiffness. This is the strain that would free the cell, to first order, averaged over the dopant's orientations. It includes the free carriers' own effect. The bands below are at the undoped lattice, and the gap's further change is the undoped host's under this strain, in r²SCAN.", "known_error": "Against measured lattices, for 17 dopants in Si, Ge, diamond, GaAs, GaSb and two oxides, the median error in the strain over the dopants' density was 0.25 Å³, or 9%, with every sign right, which passed our check. In those oxides, Nb's in SrTiO₃ was 1% too large, and Sn's in In₂O₃ 37% too small. It has no layered host.", "mean_linear_strain_percent": -0.435, "linear_strain_over_the_dopants'_density_ang3": -7.92, "gap's_further_change_eV": 0.1}, "bands": {"method": "Each method is a self-consistent run in VASP 6.6.1 (our patched build) on the structure above, with a Gaussian smearing of 0.08 eV and no spin–orbit coupling. Our own script unfolds its orbitals by projecting them on the host's Bloch states. A doped cell's band edge is where most of the weight of the host's edge state has gone, so the dopant's own states may lie in the gap beyond it. Where the dopant splits degenerate states, an edge or valley is the mean of those that fold onto one k-point of the cell. Changes are from the same cell with no dopant, and an edge's own shift is against the mean potential at the cores of the host's atoms beyond the dopant's neighbours. A share on an atom is that of the weight within all the atoms' spheres. Carriers count as free where over half of their orbital (or 35%, if that gives a whole number of them) lies on the host's few states nearest the edge, or nearly all on its nearest dozen, and the edge itself holds some. Two filled orbitals that share one such state evenly count as one. The plane waves reach 430 eV, with the PAW files B_GW, Ga_d_GW and Sb_GW. The array folds host states near the conduction edge onto each other, and the dopant's self-consistent potential mixes them. The scattering potential is the root-mean-square matrix element between those that first become nearly level, about 0.14 eV from the edge and 0.89 Å⁻¹ apart, times the cell's volume. Where a second band is nearly level at the same wavevector, the mean includes the element with it too, which may be zero by symmetry. In the Born approximation the rate of scattering between them goes as its square. It isn't a mobility, and says nothing of scattering between other states. It's left out where the dopant mixes them strongly with further levels.", "known_error": "For 11 isovalent dopants in tetrahedral hosts and In₂O₃, HSE06's change of gap, with the lattice free, always had the measured sign, and a median error of 0.02 eV, or 18% (15 to 34% in the meta-GGAs). It missed our check on the differences between one host's dopants. In our tests on F in ZnO and Al in Si, a cutoff of 620 eV with finer grids moved the meta-GGAs' change of gap, Fermi level and mass by at most 1%. For Al in 54 atoms of Si, a finer k-mesh moved HSE06's by 3%, 1% and under 1%. The array's shape matters. For 147 dopants in two shapes of cell, scaled to one concentration, r²SCAN's change of gap differed by a median of 0.012 eV (28% of it), and for one in ten by over 0.04 eV, or more than its own size. ", "r²SCAN, a meta-GGA": {"k_mesh": "5×5×5, through Γ", "spin": "It was run without spin.", "outcome": "It gives no free carriers.", "gap_change_eV": -0.074, "conduction_edge": {"shift_eV": -0.08, "weight_kept_percent": 98, "on_the_dopant_percent": 3.9, "split_between": [{"shift_eV": -0.147, "weight_percent": 75}, {"shift_eV": 0.151, "weight_percent": 22}]}, "valence_edge": {"shift_eV": -0.007, "weight_kept_percent": 98, "on_the_dopant_percent": 0.5}, "gap_between_the_cell's_filled_and_empty_bands_at_the_k_points_run_eV": 0.365, "next_valleys": [{"band": "conduction", "at": "L", "from_the_edge_when_undoped_eV": 0.194, "change_eV": 0.027}, {"band": "conduction", "at": "0.81 of the way from Γ to X", "from_the_edge_when_undoped_eV": 0.557, "change_eV": 0.054}], "conduction_band_at_the_level_that_one_electron_for_each_dopant_would_reach": {"slope_over_the_undoped_band's": 0.98, "at_each_pair_of_k_points": [0.98, 0.98, 0.98, 0.98], "with_only_the_seven_nearest_put_down_to_the_array": 0.97, "with_the_array's_own_slowing": 0.95, "weight_kept_percent": 89, "on_the_dopant_percent": 3.1, "mostly_in_its_shell": "s", "on_the_replaced_atom_when_undoped_percent": 1.5}, "scattering_potential_for_electrons_eV_ang3": 100.0, "notes": ["The cell's own gap is narrower than that between these edges, since other states lie between them."]}, "TASK, a meta-GGA made for band gaps": {"k_mesh": "5×5×5, through Γ", "spin": "It was run without spin.", "outcome": "It gives no free carriers.", "gap_change_eV": -0.09, "conduction_edge": {"shift_eV": -0.091, "weight_kept_percent": 97, "on_the_dopant_percent": 4.0, "split_between": [{"shift_eV": -0.169, "weight_percent": 75}, {"shift_eV": 0.179, "weight_percent": 22}]}, "valence_edge": {"shift_eV": -0.001, "weight_kept_percent": 98, "on_the_dopant_percent": 0.4}, "gap_between_the_cell's_filled_and_empty_bands_at_the_k_points_run_eV": 0.723, "next_valleys": [{"band": "conduction", "at": "L", "from_the_edge_when_undoped_eV": 0.225, "change_eV": 0.03}, {"band": "conduction", "at": "0.81 of the way from Γ to X", "from_the_edge_when_undoped_eV": 0.684, "change_eV": 0.058}], "conduction_band_at_the_level_that_one_electron_for_each_dopant_would_reach": {"slope_over_the_undoped_band's": 0.99, "at_each_pair_of_k_points": [0.98, 0.98, 0.99, 0.99], "with_only_the_seven_nearest_put_down_to_the_array": 0.98, "with_the_array's_own_slowing": 0.95, "weight_kept_percent": 86, "on_the_dopant_percent": 3.5, "mostly_in_its_shell": "s", "on_the_replaced_atom_when_undoped_percent": 1.5}, "scattering_potential_for_electrons_eV_ang3": 130.0, "notes": ["The cell's own gap is narrower than that between these edges, since other states lie between them."]}, "LAK, a meta-GGA made for gaps and bonding": {"k_mesh": "5×5×5, through Γ", "spin": "It was run without spin.", "outcome": "It gives no free carriers.", "gap_change_eV": -0.079, "conduction_edge": {"shift_eV": -0.087, "weight_kept_percent": 97, "on_the_dopant_percent": 3.7, "split_between": [{"shift_eV": -0.179, "weight_percent": 65}, {"shift_eV": 0.1, "weight_percent": 32}]}, "valence_edge": {"shift_eV": -0.008, "weight_kept_percent": 98, "on_the_dopant_percent": 0.5}, "gap_between_the_cell's_filled_and_empty_bands_at_the_k_points_run_eV": 0.591, "next_valleys": [{"band": "conduction", "at": "L", "from_the_edge_when_undoped_eV": 0.126, "change_eV": 0.032}, {"band": "conduction", "at": "0.81 of the way from Γ to X", "from_the_edge_when_undoped_eV": 0.455, "change_eV": 0.063}], "conduction_band_at_the_level_that_one_electron_for_each_dopant_would_reach": {"slope_over_the_undoped_band's": 0.98, "at_each_pair_of_k_points": [0.97, 0.97, 0.98, 0.98], "with_only_the_seven_nearest_put_down_to_the_array": 0.97, "with_the_array's_own_slowing": 0.94, "weight_kept_percent": 88, "on_the_dopant_percent": 3.3, "mostly_in_its_shell": "s", "on_the_replaced_atom_when_undoped_percent": 1.5}, "scattering_potential_for_electrons_eV_ang3": 110.0, "notes": ["The cell's own gap is narrower than that between these edges, since other states lie between them."]}, "no_result": {"HSE06": "It wasn't run in this cell."}}, "run_times": ["PBEsol relaxation of a doped cell in VASP, 6 runs (64 atoms): 229 to 425 s each on 16 vCPUs (AMD EPYC, Intel Xeon).", "r²SCAN relaxation of a doped cell in VASP, 2 runs (64 atoms): 620 to 4,281 s each on 32 vCPUs (AMD EPYC, Intel Xeon).", "r²SCAN stress of the doped cell in VASP (64 atoms): 1,892 s on 32 vCPUs (Intel Xeon).", "r²SCAN stress of the undoped cell in VASP (64 atoms): 1,330 s on 32 vCPUs (Intel Xeon).", "r²SCAN bands of the doped cell in VASP (64 atoms): 1,490 s on 32 vCPUs (Intel Xeon).", "r²SCAN bands of the undoped cell in VASP (64 atoms): 1,510 s on 32 vCPUs (AMD EPYC).", "TASK bands of the doped cell in VASP (64 atoms): 1,278 s on 32 vCPUs (Intel Xeon).", "TASK bands of the undoped cell in VASP (64 atoms): 1,824 s on 32 vCPUs (AMD EPYC).", "LAK bands of the doped cell in VASP (64 atoms): 1,164 s on 32 vCPUs (Intel Xeon).", "LAK bands of the undoped cell in VASP (64 atoms): 1,445 s on 32 vCPUs (Intel Xeon)."]}